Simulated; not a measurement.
{"material": "amorphous Hf₄₆Al₄₄La₅Si₅ oxide", "nominal_atomic_percent": {"Al": 15.97, "Hf": 16.7, "La": 1.81, "O": 63.7, "Si": 1.81}, "how_its_cells_were_made": "The learned potential PET-MAD-S 1.6 cooled 6 melts of about 101 atoms (starting temperature 4100 to 4400 K) at 90 to 97 K/ps, with its pressure corrected to DFT's, to 45% of their starting temperature, and then to 300 K in a few ps. VASP, in r²SCAN+rVV10 without spin, then relaxed each glass's atoms and volume at 0 K. Springs kept the hot anions from pairing. So fast a quench leaves more disorder than a real glass has, and the composition may really crystallise or unmix.", "cell": "Number 2 of 6. One cell's values scatter about the glass's.", "atoms_in_the_cell": {"Al": 16, "Hf": 17, "La": 2, "O": 65, "Si": 2}, "structure": {"method": "A learned potential's quench, last relaxed in r²SCAN+rVV10 by our DFT code.", "cubic_cell_side_angstrom": 10.697, "positions_angstrom": {"Al": [[8.78, 1.64, 10.28], [6.69, 6.74, 2.12], [9.37, 5.58, 3.07], [0.97, 5.93, 1.08], [3.88, 3.71, 1.94], [3.24, 1.11, 5.24], [0.69, 3.12, 10.22], [9.4, 0.23, 8.07], [1.33, 3.42, 2.57], [1.83, 10.26, 7.52], [0.92, 10.65, 9.98], [5.57, 2.18, 4.35], [1.59, 1.04, 1.76], [5.15, 9.76, 3.37], [1.89, 9.41, 3.26], [4.26, 4.11, 6.29]], "Hf": [[5.47, 9.3, 0.17], [0.09, 0.86, 5.01], [7.07, 3.03, 7.67], [5.87, 1.68, 1.29], [2.42, 7.96, 9.56], [3.89, 7.04, 2.09], [9.24, 8.67, 10.24], [8.46, 4.88, 0.19], [8.88, 8.95, 3.35], [6.76, 8.66, 7.94], [4.71, 0.42, 8.35], [7.44, 0.28, 5.32], [8.84, 2.32, 2.96], [9.86, 4.53, 5.64], [3.53, 7.37, 6.66], [0.01, 8.09, 5.81], [1.77, 5.7, 4.37]], "La": [[4.85, 4.72, 9.64], [6.63, 6.35, 5.23]], "O": [[5.14, 10.62, 1.83], [5.28, 3.03, 2.81], [9.16, 0.55, 6.35], [5.87, 4.56, 6.83], [3.94, 5.32, 1.07], [3.67, 6.61, 8.46], [0.57, 8.87, 10.01], [9.94, 6.09, 1.38], [0.22, 1.9, 2.66], [3.6, 8.78, 3.38], [5.71, 0.51, 10.19], [9.13, 6.37, 9.55], [1.19, 4.14, 0.91], [9.61, 0.08, 10.19], [8.79, 8.56, 5.41], [2.76, 4.4, 3.24], [7.17, 4.03, 9.51], [3.68, 5.64, 5.57], [7.06, 1.53, 3.49], [9.64, 3.18, 10.43], [7.89, 1.72, 1.07], [1.2, 4.53, 6.1], [5.34, 2.29, 8.26], [8.79, 9.03, 1.39], [8.32, 4.9, 4.54], [4.82, 0.49, 4.46], [6.81, 5.84, 0.67], [6.75, 2.16, 5.8], [1.87, 6.74, 2.46], [3.76, 8.16, 0.38], [0.2, 4.45, 3.47], [7.12, 8.51, 10.0], [1.57, 2.02, 6.13], [7.5, 6.8, 7.54], [3.2, 3.73, 7.61], [0.71, 9.97, 6.11], [8.11, 6.97, 3.11], [2.7, 2.3, 2.14], [9.16, 0.28, 3.82], [8.78, 9.25, 8.24], [4.1, 2.72, 5.25], [3.35, 0.22, 6.79], [2.67, 10.37, 9.25], [5.4, 6.2, 3.23], [8.29, 1.58, 8.58], [0.84, 3.32, 8.5], [1.99, 7.52, 5.24], [6.82, 9.49, 4.0], [8.76, 4.5, 7.4], [10.16, 6.56, 7.1], [0.21, 8.91, 3.76], [1.16, 1.51, 0.08], [0.46, 0.4, 8.3], [1.54, 6.42, 10.25], [4.95, 9.1, 8.83], [2.02, 8.45, 7.59], [6.4, 10.49, 7.1], [9.68, 2.65, 4.92], [4.63, 2.94, 0.39], [10.42, 6.38, 4.57], [5.39, 7.99, 6.4], [2.0, 0.35, 4.13], [1.66, 10.05, 1.63], [8.54, 4.13, 2.14], [5.78, 8.21, 1.87]], "Si": [[8.89, 6.08, 7.97], [1.7, 3.34, 7.16]]}}, "density": {"method": "The volume that VASP's r²SCAN+rVV10 gave after the learned potential's quench.", "known_error": "It was 4% from the measured density (root mean square) in 45 oxide glasses and dense films.", "g_per_cm3": 6.57}, "thermal_conductivity": {"method": "Calculated by the harmonic theory of Allen and Feldman, in r²SCAN+rVV10 without spin, by our plane-wave PAW DFT code. That relaxed the cell's atoms again at its volume, to 0.003 eV/Å, and found its force constants by perturbation theory, at 500 eV and Γ. They were interpolated to 4×4×4 wavevectors, with the long-ranged forces of the Born charges. A mode's diffusivity sums its couplings to the others by the heat flux, and we gave that sum's delta function a Gaussian's standard deviation of 1.3 meV, which is four spacings of the lower half of the modes. The modes have Bose–Einstein statistics, and the structure is frozen at every temperature. Anharmonicity, the long free paths of sound waves, any electrons' heat and a film's interfaces are left out.", "known_error": "It usually reads low, and it failed its check on films. For about 55 bulk oxide glasses at room temperature, it gave a median 0.8 of the measured value, and 0.65 to 1.1 for eight in ten. About a quarter of those were measured as diffusivities, which we multiplied by our own heat capacities. For 19 oxide and nitride films the median was 0.8 too, but that range was 0.5 to 1.6, and it predicted the changes between one laboratory's films no better than assuming none. In–Zn and In–Ga–Zn oxides read 0.45 to 0.75, and no oxide of Hf or Zr could be checked. Other temperatures are nearly unchecked, and the cold values can be much lower still, as Si₃N₄'s was at 100 K.", "at_300_k_w_per_m_k": 0.846, "along_x_y_and_z_at_300_k_w_per_m_k": [0.808, 0.796, 0.933], "by_temperature_w_per_m_k": {"100 K": 0.374, "150 K": 0.54, "200 K": 0.672, "250 K": 0.772, "300 K": 0.846, "400 K": 0.941, "500 K": 0.996, "600 K": 1.03}}, "dielectric_response": {"method": "Perturbation theory in r²SCAN+rVV10 by our DFT code, on a shifted 2×2×2 mesh, with the ions' part from the harmonic modes at Γ. One soft mode can dominate that part in a cell.", "known_error": "These weren't themselves checked against measurements. In 356 oxide cells both constants were a median 2% above those of a method in VASP, whose static constant erred by about 25% against measured oxides. That one was 1.6 to 1.8 times too high for five of nine films with much La or Zr, and only 0.4 to 0.6 of the four highest measured constants, those of Nb₂O₅, SrTa₂O₆, LaLuO₃ and a bismuth borate.", "electronic_dielectric_constant": 3.62, "static_dielectric_constant": 15.7, "mean_born_charges_e": {"Al": 2.9, "Hf": 4.77, "La": 4.27, "O": -2.2, "Si": 3.46}}, "run_times": ["r²SCAN+rVV10 relaxation, perturbation theory with a field and Allen–Feldman sums in our DFT code (102 atoms): 646 s on 16 vCPUs (AMD EPYC)."]}